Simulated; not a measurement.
{"formula": "Tl5Ce2F12", "space_group": "C2/m", "property": "plasma frequency and Fermi velocity", "method": {"name": "r²SCAN+U (U = 1 eV on Ce)", "program": "The DFT code and BoltzTraP2 26.3.1", "known_error": "In our tests on 28 metals, its plasma frequencies missed the measured ones by 13% in the median and were mostly too high, most of all in the magnets Fe and FeSn, at 1.7 and 2.6 times the measured."}, "notes": ["BoltzTraP2 interpolated the bands from 418 irreducible k-points. The sums over the Fermi surface are at 300 K, without spin–orbit coupling. The plasma frequency is Drude's, unscreened. All electrons are taken to have one mean free path λ, which isn't calculated. Correlations that make electrons heavier are left out.", "These figures depend on the U, and this method can leave a real Mott insulator metallic.", "These are the figures of the magnetic order that is given, and can change much with that order.", "Where Ce's 4f states lie at the Fermi level, their correlation can make the real velocity and plasma frequency far lower.", "The remaining notes are on the crystal's structure and ground state.", "r²SCAN+U can choose the wrong magnetic order, or give one to a crystal that really has none."], "caution": "Some of these results are doubtful; see the notes after them.", "values": {"plasma_frequency_eV": 0.22, "rms_fermi_velocity_1e5_m_per_s": 0.23, "resistivity_times_mean_free_path_1e-16_ohm_m2": 251, "lowest_plasma_frequency_eV": 0.01, "highest_plasma_frequency_eV": 0.38, "resistivity_times_mean_free_path_along_best_axis_1e-16_ohm_m2": 84.3, "resistivity_times_mean_free_path_along_worst_axis_1e-16_ohm_m2": null, "spin_polarisation_of_current_percent": 100}, "structure": {"cell": {"a": 13.862, "b": 8.173, "c": 6.658, "beta": 93.23}, "sites": [["Tl", "2a", 0, 0, 0], ["Tl", "4i", 0.2393, 0, 0.4595], ["Tl", "4i", 0.3337, 0, 0.962], ["Ce", "4h", 0, 0.2543, 0.5], ["F", "4i", 0.0686, 0, 0.6299], ["F", "4i", 0.4465, 0, 0.6517], ["F", "8j", 0.1125, 0.1933, 0.2738], ["F", "8j", 0.1199, 0.3103, 0.7338]], "relaxed_in": "r²SCAN+U (U = 1 eV on Ce)", "starting_structure": "a calculated one from the Alexandria database"}, "ground_state": {"method": "r²SCAN+U", "program": "dft", "energy_above_hull_meV_per_atom": 26, "magnetic_order": "ferromagnetic", "kind_of_order_is_decided_in_this_method": false}, "notes_on_the_results": {"notes": ["The plasma frequency is 0.38 eV along b, 0.02 at 2° from [10−1] and 0.01 at 27° from the normal to the ab plane, with a root mean square of 0.22.", "The resistivity times λ is 84.3 × 10⁻¹⁶ Ω m² along b, 15000 along [10−1] and 38000 at 25° from the normal to the ab plane, with a harmonic mean of 251. A product of over 999 isn't given as a value, since it is only rough, and the k-mesh's noise can make it far too low.", "The mean plasma frequency is 0.22 eV for the majority spin and 0.00 eV for the minority spin, which add in squares. In these sums the two spins have 0.72 and 0.00 states per eV and atom. With one relaxation time, the current's spin polarisation is 100%, in favour of the majority spin.", "A plasma frequency under 0.2 eV may be mostly the k-mesh's noise.", "The remaining notes are on the crystal's structure and ground state.", "The magnetic order is undecided, since the lowest states are too close to rank with confidence.", "The crystal comes out as a metal with its U, which suits insulators: a U favours moments, and an order of charges or orbitals that would open a gap can be missed."]}, "run_times": {"this_property": ["r²SCAN+U single point with band energies, 5 runs (19 atoms, 240 k-points, spin-polarised): from 2.0 min to 5.4 min (both of those: bands at 320 k-points) on 16 vCPUs, summing to 18 min.", "BoltzTraP2, band interpolation and Boltzmann transport, 3 runs (19 atoms, 2 bands): from 2 s (57 irreducible k-points) to 2 s (418 irreducible k-points) on 4 vCPUs (AMD EPYC), summing to 6 s.", "Together these used 4.7 vCPU-hours."]}}